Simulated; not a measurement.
{"subject": "Segregation of Cu in place of Co to the coincidence interface of B20 CoSi(001) with Ta-terminated WC-type TaN(0001)", "series": ["Guests in place of Co at the coincidence interface of B20 CoSi(001) with Ta-terminated WC-type TaN(0001), in which the guest changes", "Cu in place of Co at the interfaces of CoSi (B20), in which the other material or the faces that meet changes"], "method": "Plane-wave PAW r²SCAN, at a cutoff of 510 eV, with no spin–orbit coupling, zero-point energy or entropy. The periodic cell has 307 sites and one guest for every 1.54 nm² of the interface, 8.8 Å from its images. Its size is fixed, and its second interface, whose atoms are held, is 11.5 Å away across the CoSi. The learned potential PET-MAD proposed forms at the interface from 100 starts. r²SCAN relaxed 7 of those forms, mostly the likeliest to be lowest. The perfect crystal, in a cell of 128 sites, was searched likewise. Throughout, the perfect crystal included, the guest replaces one Co atom. It may prefer another sort of site, which isn't compared here. A guest beside a vacancy wasn't tried, and a large one may lie lower there. Nor was it tried on the sites of the TaN or inside that, where it may lie lower. Relaxations ran to 0.015 eV/Å, looser than the program's default, on 3 k-points with a Gaussian smearing of 0.25 eV. Each energy is a single point on 18 k-points, at a smearing of 0.15 eV, with a search for lower electronic states, extrapolated to no smearing. In those the program solves a few k-points and interpolates to the rest, which isn't its default, and the search's trials take a coarser mesh. The other cells' meshes are about as dense. The other methods are such single points on r²SCAN's lowest structures, scaled to their own volume of CoSi: PBEsol (480 eV, lengths × 1.0007) and RPBE (480 eV, lengths × 1.0174). Neighbours are an element's atoms up to 1.25 times as far as its nearest. A segregation energy is a form's energy less that of the guest's lowest form in the perfect crystal, so a negative one means that the interface binds it. Whether the guest would dissolve or precipitate isn't tested.", "known_errors": "In our tests on 6 cases at interfaces, twice the area moved the lowest segregation energy by 0.04 eV on average (8% of the mean size, and at most 0.11 eV), and the change in the work of separation by 0.07 eV on average (8% of the mean size, and at most 0.18 eV). Harder searches on other potentials found a form over 0.05 eV lower, in the bulk or at the interface, in none of 20 random cases, and on the faces in 4 of 20. None of those tests had a compound wire or SiO2. ", "lab_check": "Too few measurements could be compared to pass or fail our segregation energies at interfaces. Against the only one, a loosely measured enthalpy at Al's interface with Al₂O₃, r²SCAN bound the guest too weakly, by 57% of the measured size.", "clean_interface": {"method": "r²SCAN", "surface_cells_of_wire_and_partner": [8, 21], "angle_between_their_shortest_lattice_vectors_deg": 0.0, "wire_strain_percent": 0, "partner_principal_strains_percent": [-0.5, -1.5], "wire_thickness_A": 11.5, "partner_thickness_A": 10.9, "wire_atoms_in_a_full_layer": 32, "wire_atoms_added_at_the_interface": 0, "wires_outer_layers": [{"atoms": 32, "spacing_from_the_partners_first_layer_A": 2.45}], "pairs_across_the_interface": {"Co-N": {"shortest_A": 3.55}, "Co-Ta": {"shortest_A": 2.39, "within_3.55_A": {"pairs_per_nm2": 27.3, "mean_A": 2.94}}, "Si-N": {"shortest_A": 3.57}, "Si-Ta": {"shortest_A": 2.43, "within_3.37_A": {"pairs_per_nm2": 27.3, "mean_A": 2.88}}}, "work_of_separation_J_m2": 4.14, "work_of_parting_one_layer_within_the_wire_J_m2": 3.03, "doubts": ["Some of these results are doubtful; see the notes after them."], "found_by": "learned potentials' searches over translations and the number of the wire's formula units, with the lowest forms relaxed in r²SCAN. The orientation and termination were chosen, and the interface was kept sharp.", "notes_on_the_results": {"doubts": ["It has an electronic state 0.25 eV a cell below the one in which it was relaxed."]}}, "doubts": ["Some of these results are doubtful; see the notes after them."], "in_the_perfect_crystal": [{"form": "in place of Co", "r²SCAN": {"site_without_the_guest": {"neighbours": "7 Si at a mean 2.35 Å and 6 Co at a mean 2.70 Å", "Voronoi_volume_A3": 10.5}, "guest_to_neighbours_A": {"Si": [2.36, 2.39, 2.39, 2.4, 2.46, 2.46, 2.46], "Co": [2.63, 2.63, 2.63, 2.69, 2.69, 2.69]}, "guest_Voronoi_volume_A3": 11.0, "largest_move_of_the_host_A": 0.1, "guest_Bader_charge_e": -0.14}}], "at_the_interface": [{"form": "in place of Co, 1.8 Å from the plane", "such_places_per_nm2": 0.65, "r²SCAN": {"site_without_the_guest": {"neighbours": "6 Si at a mean 2.38 Å, 5 Co at a mean 2.71 Å and 3 Ta at a mean 3.38 Å", "Voronoi_volume_A3": 12.1}, "guest_to_neighbours_A": {"Si": [2.41, 2.41, 2.43, 2.46, 2.57, 2.59], "Co": [2.52, 2.68, 2.71, 2.87, 2.9], "Ta": [2.96, 3.33, 3.51]}, "guest_Voronoi_volume_A3": 13.0, "largest_move_of_the_host_A": 0.29, "guest_Bader_charge_e": -0.05, "segregation_energy_eV": -0.48}}, {"form": "in place of Co, 1.7 Å from the plane (the roomiest site)", "such_places_per_nm2": 0.65, "r²SCAN": {"site_without_the_guest": {"neighbours": "6 Si at a mean 2.39 Å, 5 Co at a mean 2.77 Å and 3 Ta at a mean 3.26 Å", "Voronoi_volume_A3": 12.3}, "guest_to_neighbours_A": {"Si": [2.39, 2.41, 2.47, 2.53, 2.55, 2.58], "Co": [2.64, 2.72, 2.73, 2.86, 2.94], "Ta": [2.92, 3.12, 3.48]}, "guest_Voronoi_volume_A3": 13.1, "largest_move_of_the_host_A": 0.2, "guest_Bader_charge_e": -0.07, "segregation_energy_eV": -0.38}}, {"form": "in place of Co, 1.9 Å from the plane", "such_places_per_nm2": 0.65, "r²SCAN": {"site_without_the_guest": {"neighbours": "6 Si at a mean 2.38 Å, 5 Co at a mean 2.69 Å and 2 Ta at a mean 3.29 Å", "Voronoi_volume_A3": 11.9}, "guest_to_neighbours_A": {"Si": [2.38, 2.4, 2.4, 2.44, 2.48, 2.59], "Co": [2.5, 2.54, 2.68, 2.84, 2.88], "Ta": [2.99, 3.51]}, "guest_Voronoi_volume_A3": 12.4, "largest_move_of_the_host_A": 0.18, "guest_Bader_charge_e": -0.11, "segregation_energy_eV": -0.37}}, {"form": "in place of Co, 1.1 Å from the plane", "such_places_per_nm2": 0.65, "r²SCAN": {"site_without_the_guest": {"neighbours": "5 Si at a mean 2.33 Å, 3 Ta at a mean 2.77 Å and 3 Co at a mean 2.61 Å", "Voronoi_volume_A3": 11.6}, "guest_to_neighbours_A": {"Si": [2.21, 2.4, 2.42, 2.43, 2.5], "Ta": [2.49, 2.87, 2.97], "Co": [2.5, 2.59, 2.62]}, "guest_Voronoi_volume_A3": 12.0, "largest_move_of_the_host_A": 0.11, "guest_Bader_charge_e": -0.57, "segregation_energy_eV": -0.27}}, {"form": "in place of Co, 1.1 Å from the plane", "such_places_per_nm2": 0.65, "r²SCAN": {"site_without_the_guest": {"neighbours": "5 Si at a mean 2.32 Å, 3 Ta at a mean 2.75 Å and 3 Co at a mean 2.65 Å", "Voronoi_volume_A3": 11.6}, "guest_to_neighbours_A": {"Si": [2.34, 2.34, 2.35, 2.46, 2.47], "Ta": [2.51, 2.89, 2.89], "Co": [2.53, 2.54, 2.73]}, "guest_Voronoi_volume_A3": 12.1, "largest_move_of_the_host_A": 0.13, "guest_Bader_charge_e": -0.53, "segregation_energy_eV": -0.23}}, {"form": "in place of Co, 0.9 Å from the plane", "such_places_per_nm2": 0.65, "r²SCAN": {"site_without_the_guest": {"neighbours": "5 Si at a mean 2.38 Å, 3 Ta at a mean 2.69 Å and 3 Co at a mean 2.71 Å", "Voronoi_volume_A3": 11.9}, "guest_to_neighbours_A": {"Si": [2.33, 2.33, 2.43, 2.5, 2.56], "Co": [2.52, 2.62, 2.74], "Ta": [2.57, 2.63, 3.02]}, "guest_Voronoi_volume_A3": 12.2, "largest_move_of_the_host_A": 0.14, "guest_Bader_charge_e": -0.51, "segregation_energy_eV": -0.18}}, {"form": "in place of Co, 3.3 Å from the plane (the tightest site)", "such_places_per_nm2": 0.65, "r²SCAN": {"site_without_the_guest": {"neighbours": "7 Si at a mean 2.33 Å and 6 Co at a mean 2.68 Å", "Voronoi_volume_A3": 10.2}, "guest_to_neighbours_A": {"Si": [2.36, 2.38, 2.38, 2.4, 2.42, 2.42, 2.44], "Co": [2.55, 2.57, 2.62, 2.66, 2.74, 2.79]}, "guest_Voronoi_volume_A3": 10.8, "largest_move_of_the_host_A": 0.13, "guest_Bader_charge_e": -0.23, "segregation_energy_eV": 0.08}}], "lowest_form": {"segregation_energy_eV": {"r²SCAN": -0.48, "PBEsol": -0.55, "RPBE": -0.58}, "agreement": "The methods agree on the sign. In r²SCAN, PBEsol and RPBE the interface binds the guest. They span 0.10 eV, or 17% of the largest."}, "cohesion": {"method": "The cell is parted between its two materials by 13 Å of vacuum, with a dipole correction, and relaxed. The change in the work of separation is the guest's energy on the faces less that in its lowest form at the interface (Rice and Wang's measure), so a positive one strengthens it and a negative one embrittles it. This is ideal brittle parting, with no plasticity, and it matters only as far as the guest gathers there. r²SCAN relaxed 9 forms on the faces, all but one from the potential. The two materials stay joined at the cell's second interface.", "lab_check": "This sort missed its lab check, of the sign of a guest's effect on adhesion. With the guest in the lowest form that counted on either face, r²SCAN (in some cases r²SCAN+rVV10) had the right sign in 12 of 13 cases where it lowers a measured adhesion, and in 6 of 11 where it raises one (3 of 11 before we found values on oxides' faces unsound, and stopped counting them). With the guest kept on the wire's face those were 9 of 13 and 9 of 11. Most of the measurements are loose, and a bare face can be far more reactive than a real one.", "doubts": ["Some of these results are doubtful; see the notes after them."], "with_the_guest_on_the_face_of_the_wire": {"form": "in place of Co, in the outermost plane of the face of CoSi", "r²SCAN": {"site_without_the_guest": {"neighbours": "5 Si at a mean 2.32 Å and 3 Co at a mean 2.66 Å"}, "guest_to_neighbours_A": {"Si": [2.3, 2.35, 2.42, 2.46, 2.47], "Co": [2.61, 2.63, 2.7]}, "largest_move_of_the_host_A": 0.09, "guest_Bader_charge_e": -0.18, "change_in_work_function_eV": 0.0, "segregation_energy_eV": -0.93}, "change_in_work_of_separation_eV_per_guest": {"r²SCAN": -0.45, "PBEsol": -0.54, "RPBE": -0.45}, "at_this_coverage": {"r²SCAN": {"J_m2": -0.05, "percent_of_the_clean_work": -1.1}}, "agreement": "The methods agree on the sign. In r²SCAN, PBEsol and RPBE it lowers the work of separation of the interface. They span 0.09 eV, or 17% of the largest."}, "with_the_guest_on_the_face_of_the_other_material": {"form": "1.9 Å beyond the outermost plane of the face of TaN, with one Co site left empty on the other face", "r²SCAN": {"site_without_the_guest": {"neighbours": "5 Si at a mean 2.31 Å and 3 Co at a mean 2.68 Å"}, "guest_to_neighbours_A": {"Ta": [2.59, 2.59, 2.59], "N": [3.41]}, "largest_move_of_the_host_A": 0.2, "guest_Bader_charge_e": -0.41, "change_in_work_function_eV": -0.25, "segregation_energy_eV": -0.38}, "change_in_work_of_separation_eV_per_guest": {"r²SCAN": 0.09, "PBEsol": -0.01, "RPBE": -0.26}, "at_this_coverage": {"r²SCAN": {"J_m2": 0.01, "percent_of_the_clean_work": 0.2}}, "agreement": "The methods disagree on the sign. In RPBE it lowers the work of this parting, which isn't the easiest. In r²SCAN it raises the work of this parting, which isn't the easiest. In PBEsol the value is within 0.05 eV of zero. They span 0.35 eV, or 135% of the largest."}, "notes_on_the_results": {"doubts": ["In r²SCAN and RPBE, on the faces, the cell without the guest is magnetic, which may be an artefact.", "The clean CoSi parts more easily within itself, so this isn't where the joint would break, and its own atoms may also gain by staying on the other face."]}}, "structure": {"about": "The lowest form at the interface, relaxed in r²SCAN, in Å, from the guest outwards. The interface is normal to z.", "cell": [[8.764, 0.0, 0.0], [-4.382, 17.529, 0.0], [-0.312, -1.051, 22.454]], "atoms": "Cu 0.00 0.00 0.00; Si -2.32 -0.08 0.64; Si -0.89 -2.21 0.38; Si 1.32 1.33 -1.55; Si 2.40 -0.12 0.53; Co 1.34 2.02 0.69; Si -0.01 -0.82 -2.43; Si -0.88 2.40 0.43; Co 1.44 -2.20 0.52; Co -2.08 -0.90 -1.48; Co 2.20 -0.85 -1.63; Co -0.87 1.29 -2.44; Ta -0.99 0.76 2.69; Ta 0.44 -1.85 2.73; Ta 1.94 0.72 2.83; Si -2.95 1.36 -1.54; Si 1.31 -2.99 -1.68; Co -3.10 2.16 0.73; Co -3.25 -2.15 0.52; Co -0.88 -3.04 -2.55; Ta -2.41 -1.85 2.75; Si 3.52 2.14 0.03; Si 3.53 -2.18 -0.37; Si -0.02 3.54 -2.22; Co -0.01 -4.25 -0.20; Co -2.13 3.49 -1.34; Ta 0.51 3.25 2.77; Co -4.32 0.06 -0.36; Co 2.20 3.48 -1.41; Si -2.19 0.02 -3.80; Si 2.17 0.03 -3.83; N -0.99 -0.98 4.18; Co 3.48 1.31 -2.43; Co 1.29 2.25 -3.66; N 0.47 1.53 4.22; Co 0.00 4.52 -0.04; Si -2.98 -2.98 -1.72; Co 1.30 -2.12 -3.83; Ta 3.38 -1.88 2.59; Co 0.03 0.08 -4.70; N 1.93 -1.02 4.17; Si -2.28 -4.23 0.48; Ta -3.97 0.65 2.69; Si 2.14 4.32 0.69; Si 2.45 -4.22 0.39; Ta -2.45 3.17 2.88; N -2.45 1.48 4.22; Si 4.39 -0.81 -2.47; Si -0.82 2.21 -4.53; Si -2.28 4.54 0.70; Si -0.83 -2.17 -4.69; Co -3.09 2.26 -3.64; Ta -0.95 -4.44 2.69; Co 3.48 -3.05 -2.59; Co -3.06 -2.11 -3.82; Ta 3.42 3.14 2.70; N 0.46 -3.51 4.19; Ta 1.89 -4.36 2.75; N 3.41 1.49 4.22; Si -0.03 -5.17 -2.39; Ta -0.98 0.65 5.63; N -3.90 -1.02 4.15; Co -2.12 -5.25 -1.57; Co 2.21 -5.19 -1.65; Ta 0.48 -1.85 5.61; N -0.97 4.01 4.25; N -2.45 -3.55 4.13; Ta 1.94 0.65 5.65; Si -4.40 3.55 -2.22; Si 2.16 4.38 -3.62; Si -2.21 4.38 -3.60; Si 1.34 5.77 -1.42; N 1.95 3.98 4.26; Si 3.54 2.20 -4.53; Co 4.47 -4.27 -0.50; Co -0.92 5.71 -2.26; Si 2.15 -4.35 -3.87; Si -2.19 -4.37 -3.85; Si 3.55 -2.18 -4.70; Co -4.40 4.48 -0.06; Co 0.03 4.44 -4.48; Si 1.34 1.42 -6.04; Ta -0.95 5.68 2.69; Ta -2.45 -1.86 5.60; N 3.40 -3.52 4.11; Co 0.03 -4.31 -4.72; Co 1.41 -6.22 0.60; Co -2.14 -0.84 -5.98; Co 4.42 0.06 -4.68; Co 2.23 -0.84 -5.98; Si -0.88 -6.37 0.36; Ta 0.48 3.16 5.68; Ta 1.98 5.68 2.86; Si -3.07 5.79 -1.41; Si -0.87 6.72 0.07; Ta 3.40 -1.86 5.57; Si -3.03 1.40 -5.93; Co 1.25 6.72 0.76; Ta -3.90 0.64 5.63; Si 0.01 -0.76 -6.85; Si 1.35 -3.00 -6.10; Ta -2.43 3.15 5.71; Ta 4.83 -4.34 2.56; Co -0.89 1.41 -6.81; N -3.89 3.97 4.29; Co -2.15 3.53 -5.77; Co 2.21 3.52 -5.78; Ta -0.98 -4.37 5.60; N -0.98 -1.03 7.06; Si 4.37 -5.19 -2.51; N 0.49 1.48 7.09; Ta 3.41 3.15 5.67; Si 3.51 -6.44 -0.24; Ta 1.94 -4.37 5.59; Ta -3.91 5.59 2.78; N 1.94 -1.03 7.05; N -0.96 -6.05 4.20; Si -3.02 -3.01 -6.08; Co -3.04 6.80 0.77; Ta 0.47 -6.97 2.72; Si 1.28 -7.31 -1.52; Co 1.28 -6.50 -3.73; N 1.94 -6.07 4.15; Si 0.03 3.62 -6.69; Co 1.29 6.62 -3.56; Co -0.90 -3.05 -6.94; N -2.44 1.48 7.10; Co -4.36 4.42 -4.48; N 0.48 6.50 4.23; Co 4.44 -4.32 -4.72; Co 3.45 1.36 -6.85; Ta -2.42 -6.90 2.77; Co -0.90 -7.41 -2.42; N 0.48 -3.53 7.04; Si -0.84 6.58 -4.39; N 3.41 1.48 7.10; Si -0.85 -6.56 -4.59; Ta -0.97 5.65 5.68; N -2.44 6.44 4.26; Co -5.30 5.70 -2.28; Ta 3.40 -6.90 2.61; N -3.90 -1.03 7.05; Co -3.11 6.64 -3.53; Si 4.36 -0.78 -6.84; N -0.97 3.99 7.14; N -2.45 -3.53 7.03; Co -2.15 -5.27 -5.98; Co 2.24 -5.27 -5.96; Ta 1.95 5.65 5.70; Si -0.03 7.97 -2.26; Si 1.35 5.74 -5.85; Co 3.49 -3.09 -6.91; Co 2.24 7.93 -1.38; Co -2.18 7.98 -1.40; N 1.95 3.98 7.13; Co 5.54 -6.33 0.57; Si -5.27 6.65 0.28; Co 3.47 -7.41 -2.42; Co -0.02 -8.54 -0.01; N 3.40 -3.53 7.02; Si -2.21 0.15 -8.28; Ta 4.86 -4.37 5.56; Si -0.03 -5.21 -6.82; Ta -0.98 0.63 8.51; Co 1.33 -2.06 -8.25; Ta 0.49 8.19 2.73; Si -3.06 5.75 -5.73; Co 1.31 2.40 -8.24; Ta 0.48 -1.87 8.49; Si 2.23 -8.42 0.62; Si 3.54 -6.57 -4.58; Co -0.89 5.73 -6.58; Si -4.44 3.60 -6.64; Ta 1.95 0.64 8.53; N 4.86 -6.04 4.12; Si 2.19 0.11 -8.56; Co -3.10 2.35 -7.98; Ta 0.48 -6.88 5.63; Ta -3.89 5.64 5.71; Ta -2.47 8.10 2.88; Co -3.08 -2.05 -8.21; Co -0.06 0.27 -9.03; Ta -2.44 -1.86 8.51; N -3.89 3.98 7.16; Ta 0.49 3.14 8.56; Ta -2.44 -6.88 5.63; Si -0.84 -2.01 -8.97; Si -0.97 2.52 -8.84; Ta 3.41 -1.86 8.48; N -0.98 -6.04 7.06; Si -4.42 7.98 -2.19; Si -2.21 4.47 -7.96; Ta -3.89 0.64 8.54; N -5.34 6.46 4.28; Co 5.70 -6.52 -3.73; Si 5.75 -7.34 -1.56; N 1.94 -6.03 7.05; Ta -2.43 3.15 8.61; Ta 3.40 -6.87 5.59; Si -5.24 6.58 -4.41; Si 1.33 -7.40 -5.92; Ta -0.98 -4.36 8.47; N 0.48 -8.58 4.27; Co 4.39 -8.58 -0.21; N 0.48 6.49 7.13; Si 4.38 -5.25 -6.82; Ta 1.94 -4.36 8.49; Si 2.17 8.77 -3.65; Si -2.21 -4.33 -8.47; Si 2.19 -4.45 -8.43; Si -2.24 8.79 -3.65; Si 3.58 2.44 -8.88; Si 3.56 -2.20 -8.98; Co 0.04 8.83 -4.51; Ta 0.48 8.16 5.65; N -2.43 6.48 7.15; Co -2.16 7.89 -5.73; Co -0.11 4.69 -8.82; Co 2.21 7.87 -5.75; Si 2.19 4.57 -8.65; N 0.50 1.44 9.93; N -0.98 -1.07 9.94; Co 0.00 -4.37 -9.05; Co 4.44 0.19 -9.01; Ta -5.34 8.08 2.72; N 3.40 -8.55 4.21; N 1.93 -1.05 9.91; Co -0.93 -7.49 -6.82; Ta -2.43 8.14 5.69; Co -5.33 5.68 -6.67; Si 0.01 7.91 -6.61; Ta -0.97 5.65 8.59; N -2.42 1.47 9.99; N 4.86 -6.03 7.04; Co 1.30 -6.54 -8.07; Ta 1.95 5.66 8.59; N 0.48 -3.55 9.88; Co 1.35 6.66 -8.03; Ta -5.35 3.14 8.57; N 3.42 1.44 9.99; Co 3.52 -7.48 -6.74; Ta 4.86 -4.35 8.48; Co -3.16 6.66 -7.78; Si 6.48 -8.54 0.65; N -3.89 -1.02 9.96; Co -4.21 4.59 -8.80; N -2.44 -3.51 9.91; Co -4.37 8.83 -4.51; N -0.97 3.95 10.05; N 1.94 3.98 10.00; Si -1.14 6.65 -8.63; Ta 0.48 -6.87 8.52; Co 4.38 -4.50 -9.05; Ta -3.89 5.65 8.63; N -5.35 6.48 7.15; N 3.41 -3.54 9.91; Ta 0.82 -0.89 -11.04; Si 5.74 -7.43 -5.97; N 0.48 -8.54 7.11; Si -0.80 -6.63 -8.92; Ta -2.13 -0.79 -10.96; Ta -2.44 -6.86 8.52; Si -4.47 7.95 -6.59; Ta -0.61 1.64 -11.14; Ta -5.36 8.15 5.67; Ta 2.25 1.61 -10.98; Ta 3.41 -6.86 8.49; N 6.32 -8.57 4.22; N -3.89 3.98 10.08; N 3.41 -8.54 7.10; Ta -3.57 1.72 -10.98; Ta -0.66 -3.30 -11.18; N -0.97 -6.04 9.94; Ta 2.25 -3.32 -10.99; Si 3.48 -6.77 -8.89; Ta 3.70 -0.79 -11.13; N 1.93 -6.02 9.92; Ta 0.82 4.10 -10.99; Ta -2.10 4.15 -10.86; Ta 0.49 8.17 8.55; Co 5.70 -6.57 -8.19; N 0.51 6.54 10.01; Si -2.21 8.74 -8.03; Ta -2.44 8.16 8.59; Si -5.19 6.67 -8.74; N -2.43 6.50 10.07; Co -0.10 8.62 -8.81; Ta 0.83 -5.81 -11.00; Si 2.18 8.76 -8.65; Ta -2.15 -5.71 -10.97; N 4.88 -5.98 9.93; Ta 5.17 -3.21 -11.05; N 6.33 -8.54 7.10; Ta -5.06 4.17 -11.02; Ta -0.63 6.72 -11.02; Ta -5.36 8.16 8.56; Ta 2.22 6.66 -10.95; Ta 3.70 -5.72 -11.15; N -5.36 6.48 10.06; N 0.48 -8.53 9.99; Co -4.25 8.77 -8.83; Ta -3.54 6.71 -10.82; N -2.44 -8.48 9.98; N 3.41 -8.52 9.98; Ta -2.11 9.23 -10.88; Ta 5.18 -8.24 -11.01; Ta -5.07 9.24 -11.05"}, "notes_on_the_results": {"doubts": ["r²SCAN gives CoSi moments here that are probably that functional's error, and which have moved its values at such interfaces by up to about 30%. So the other methods are the better guide.", "In r²SCAN, at the interface, the cell without the guest is magnetic, which may be an artefact."]}, "run_times": ["relaxations with the learned potential PET-MAD, which propose the guest's sites, 3 runs (128 to 307 atoms): 69 to 798 s each on 16 vCPUs (AMD EPYC, Intel Xeon).", "r²SCAN relaxation, 2 runs (128 atoms): 131 to 341 s each on 8 vCPUs (AMD EPYC, Intel Xeon).", "r²SCAN single point, with a search for lower electronic states, in the DFT code, 3 runs (128 to 307 atoms): 32 to 782 s each on one H200.", "r²SCAN single point, with a search for lower electronic states, in the DFT code (128 atoms): 702 s on 16 vCPUs (Intel Xeon).", "PBEsol stresses of the perfect crystal, for its lattice, in the DFT code (8 atoms): 11 s on 16 vCPUs (AMD EPYC).", "PBEsol single point, with a search for lower electronic states, in the DFT code (128 atoms): 295 s on 16 vCPUs (Intel Xeon).", "PBEsol single point, with a search for lower electronic states, in the DFT code, 3 runs (128 to 307 atoms): 21 to 96 s each on one H200.", "RPBE stresses of the perfect crystal, for its lattice, in the DFT code (8 atoms): 11 s on 16 vCPUs (AMD EPYC).", "RPBE single point, with a search for lower electronic states, in the DFT code (128 atoms): 391 s on 16 vCPUs (Intel Xeon).", "RPBE single point, with a search for lower electronic states, in the DFT code, 5 runs (128 to 307 atoms): 24 to 184 s each on one H100.", "r²SCAN relaxation, 2 runs (307 atoms): 26 to 288 s each on one H200.", "r²SCAN relaxation, 8 runs (307 atoms): 1,057 to 2,525 s each on 16 vCPUs (AMD EPYC, AMD EPYC 9755, Intel Xeon, Intel Xeon 6975P-C).", "r²SCAN single point, with a search for lower electronic states, in the DFT code, 10 runs (307 atoms): 151 to 555 s each on one H100.", "PBEsol single point, with a search for lower electronic states, in the DFT code, 4 runs (307 atoms): 40 to 115 s each on one H100.", "RPBE single point, with a search for lower electronic states, in the DFT code, 2 runs (307 atoms): 68 to 130 s each on one H200.", "r²SCAN relaxation, 10 runs (307 atoms): 200 to 426 s each on one H100."]}